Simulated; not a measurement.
{"series": "The inversion domain boundary of the type IDB* on (1 0 -1 0) in wurtzite ZnO, by normal strain", "what_changes": "the normal strain", "about": "These values are gathered from the members' own records, and the series may have further members that aren't given here. A pair of members is compared in the methods that have both. The methods disagree on it if two put it in opposite orders, each by more than any stated margin, and it's otherwise too close to tell if one is within that margin. Signs are counted likewise. A percentage is null where the mean size is within the margin. Agreement between methods doesn't show that they're right.", "quantities": [{"quantity": "the fault's energy, in mJ/m²", "methods_and_checks": [{"for": ["−3% of normal strain", "+3% of normal strain"], "about": "r²SCAN relaxed a member in the DFT code, with plane waves and PAW, and any other functional is a single point on that structure, scaled to its own volume but for HSE06 and TASK. The strain lies along the normal, with the plane's lattice held, and the crystal free to shear. Every functional's energy is at r²SCAN's constant normal stress, and counts the work done against that, which is most of the strain's effect, so their agreement on it says little. Boundaries of this sort haven't been checked against measurements. The effect of strain or of carriers hasn't been checked against measurements."}, {"for": ["none"], "about": "r²SCAN relaxed a member in the DFT code, with plane waves and PAW, and any other functional is a single point on that structure, scaled to its own volume but for HSE06 and TASK. Boundaries of this sort haven't been checked against measurements."}], "members": [{"member": "−3% of normal strain", "r2SCAN": 207.0, "HSE06": 187.0, "PBEsol": 203.0, "LDA": 231.0}, {"member": "none", "r2SCAN": 167.0, "HSE06": 151.0, "PBEsol": 163.0, "LDA": 189.0}, {"member": "+3% of normal strain", "r2SCAN": 130.0, "HSE06": 115.0, "PBEsol": 124.0, "LDA": 150.0}], "agreement": {"margin": 2.0, "all methods": {"on_each_member's_sign": {"agree": 3, "disagree": 0}, "on_each_pair's_order": {"agree": 3, "disagree": 0}}, "HSE06 against r2SCAN": {"on_each_member's_sign": {"agree": 3, "disagree": 0}, "on_each_pair's_order": {"agree": 3, "disagree": 0}, "mean_difference": -17.0, "mean_absolute_difference_as_percent_of_the_mean_size": 10.1, "mean_absolute_difference_in_changes_between_members_as_percent_of_their_mean_size": 6.5}, "PBEsol against r2SCAN": {"on_each_member's_sign": {"agree": 3, "disagree": 0}, "on_each_pair's_order": {"agree": 3, "disagree": 0}, "mean_difference": -4.67, "mean_absolute_difference_as_percent_of_the_mean_size": 2.8, "mean_absolute_difference_in_changes_between_members_as_percent_of_their_mean_size": 2.6}, "LDA against r2SCAN": {"on_each_member's_sign": {"agree": 3, "disagree": 0}, "on_each_pair's_order": {"agree": 3, "disagree": 0}, "mean_difference": 22.0, "mean_absolute_difference_as_percent_of_the_mean_size": 13.1, "mean_absolute_difference_in_changes_between_members_as_percent_of_their_mean_size": 5.2}}}, {"quantity": "the narrowing of the gap in the repeated cell, in eV", "methods_and_checks": [{"for": ["−3% of normal strain", "+3% of normal strain"], "about": "Repeating the fault confines an edge that it doesn't bind, which lessens a narrowing or makes it negative. A lone fault has no such part. r²SCAN relaxed a member in the DFT code, with plane waves and PAW, and any other functional is a single point on that structure, scaled to its own volume but for HSE06 and TASK. Against 12 measured falls of an exciton's energy at stacking faults, HSE06's narrowing had a median error of 23% (0.03 eV). It was within 15% for six of seven faults in 4H-SiC and 78% too large for the (4,1) fault, and 31 to 52% too small in GaN, ZnO and GaAs. Other boundaries' levels weren't checked. Cells half as long again moved five narrowings by 0.02 eV (14%) on average, and more than doubled 3C-SiC's, which is polar. The effect of strain or of carriers hasn't been checked against measurements."}, {"for": ["none"], "about": "Repeating the fault confines an edge that it doesn't bind, which lessens a narrowing or makes it negative. A lone fault has no such part. r²SCAN relaxed a member in the DFT code, with plane waves and PAW, and any other functional is a single point on that structure, scaled to its own volume but for HSE06 and TASK. Against 12 measured falls of an exciton's energy at stacking faults, HSE06's narrowing had a median error of 23% (0.03 eV). It was within 15% for six of seven faults in 4H-SiC and 78% too large for the (4,1) fault, and 31 to 52% too small in GaN, ZnO and GaAs. Other boundaries' levels weren't checked. Cells half as long again moved five narrowings by 0.02 eV (14%) on average, and more than doubled 3C-SiC's, which is polar."}], "members": [{"member": "−3% of normal strain", "HSE06": -0.009, "r2SCAN": -0.01, "TASK": -0.011}, {"member": "none", "HSE06": 0.006, "r2SCAN": 0.011, "TASK": 0.011}, {"member": "+3% of normal strain", "HSE06": 0.006, "r2SCAN": 0.01, "TASK": 0.01}], "agreement": {"margin": 0.01, "all methods": {"on_each_member's_sign": {"agree": 0, "disagree": 0, "too_close_to_tell": 3}, "on_each_pair's_order": {"agree": 2, "disagree": 0, "too_close_to_tell": 1}}, "r2SCAN against HSE06": {"on_each_member's_sign": {"agree": 0, "disagree": 0, "too_close_to_tell": 3}, "on_each_pair's_order": {"agree": 2, "disagree": 0, "too_close_to_tell": 1}, "mean_difference": 0.00267, "mean_absolute_difference_as_percent_of_the_mean_size": null, "mean_absolute_difference_in_changes_between_members_as_percent_of_their_mean_size": null}, "TASK against HSE06": {"on_each_member's_sign": {"agree": 0, "disagree": 0, "too_close_to_tell": 3}, "on_each_pair's_order": {"agree": 2, "disagree": 0, "too_close_to_tell": 1}, "mean_difference": 0.00233, "mean_absolute_difference_as_percent_of_the_mean_size": null, "mean_absolute_difference_in_changes_between_members_as_percent_of_their_mean_size": null}}}]}